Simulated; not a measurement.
{"formula": "AuAlTe2", "space_group": "P4_2/m", "property": "point defect", "of": {"defect": "interstitial H"}, "method": {"name": "HSE06 supercell at one k-point, with the atoms held where r²SCAN+rVV10 left them after a search in PBEsol, and corrected for its size", "program": "VASP 6.6.1, with our DFT code for the band gap and the permittivities, and pydefect 0.10.1 for the correction", "known_error": "Hydrogen's levels were 0.09 eV from measured ones on average in eight semiconductors; it binds localised holes less deeply than our study in r²SCAN, by up to 2 eV in the widest gaps."}, "notes": ["Charges from +1 to −1 were calculated, in a supercell of 48 atoms whose images lie 11.1 Å apart. There, at one mean-value k-point, away from Γ, VASP relaxed eleven defect structures with PBEsol, and then, with r²SCAN+rVV10, the best at each charge that the defect held. A relaxation stops, often at its first step in the second functional, once it is predicted to gain under 4 meV more in the first or 8 meV in the second, and that gain is counted. One that runs out of steps may have up to 50 meV left. The size correction (after Kumagai and Oba) uses a static permittivity of 7.0 to 8.6 by axis.", "Only its likeliest places were calculated, so a lower one may have been missed. Only the nearest neighbours are listed, so longer bonds may be left out.", "The remaining notes are on the crystal's structure and ground state.", "The gap in r²SCAN+rVV10 is typically 20 to 30% too narrow, by our tests."], "caution": "Some of these results are doubtful; see the notes after them.", "structure": {"cell": {"a": 6.32, "c": 6.654}, "sites": [["Au", "2c", 0, 0.5, 0], ["Al", "2e", 0, 0, 0.25], ["Te", "4j", 0.2675, 0.19, 0]], "relaxed_in": "r²SCAN+rVV10", "starting_structure": "a calculated one from the Alexandria database"}, "values": {"host_band_gap_eV": 2.42, "stable_charges": [1, -1], "further_charges_may_be_stable": true, "transition_levels": [{"charges": "+1/-1", "above_valence_band_eV": 1.28, "below_conduction_band_eV": 1.14}]}, "ground_state": {"method": "r²SCAN+rVV10", "program": "our DFT code", "energy_above_hull_meV_per_atom": 64, "magnetic_order": "none"}, "notes_on_the_results": {"notes": ["VASP then ran HSE06 on four of the defect's structures and on the perfect cell, with the atoms held. Those are the states that were stable in r²SCAN or might become so, and the hybrid hasn't tested any other charge. The valence-band top is the perfect cell's highest level, moved by r²SCAN's step from its k-point to the true top, and the gap of 2.4 eV is HSE06's by our DFT code. These values leave out spin–orbit coupling, which narrows the ground state's gap by 0.07 eV.", "As the Fermi level rises through the gap, the defect's charge goes from +1 to −1. (+1/−1) lies 1.28 eV above the valence-band top and 1.14 eV below the conduction-band bottom. It takes more than one electron at once, but there the charge 0 lies 0.03 eV higher, so near that a negative U isn't shown.", "Counting from the valence-band top, the study from r²SCAN+rVV10's energies, in the same gap, has (+1/0) at 1.16 eV; (0/−1) at 1.22 eV. That study's energy at a charge of 0 isn't plain r²SCAN's, whose self-interaction tends to spread a carrier. The trapped hole's energy is taken from its orbital, as calculated in the same structure without that carrier.", "At a charge of +1, it has 1 Au at 1.69 Å and 1 Te at 1.92 Å, and one Au atom has moved 1.2 Å away from it. At a charge of −1, it has 1 Au at 1.58 Å, and one Au atom has moved 1.2 Å towards it.", "With self-interaction taken out, the study in r²SCAN traps a hole 1.22 eV from the valence-band top, at a charge of 0. Methods can differ by half an eV or more on such a carrier, even on one structure.", "At a charge of −1 at least one starting structure didn't settle, or rearranged the whole cell, and is left out.", "HSE06 often makes so wide a gap too narrow, by a few tenths of an eV or, in the widest, by over 2 eV, so levels may lie further from one edge or both than is given, and one just inside the true gap may be missed.", "The remaining notes are on the crystal's structure and ground state.", "Another structure of this formula, one from OQMD in space group Ibam, lies 56 meV per atom below the crystal."]}, "run_times": {"this_property": ["Our DFT code, r²SCAN single point, 2 runs (8 atoms): 6 s (36 k-points) and 13 s (144 k-points) on 4 vCPUs (AMD EPYC).", "Our DFT code, r²SCAN single point with band energies, 5 runs (8 atoms): from 7 s (36 k-points, bands at 15 k-points) to 17 s (5×5×5 k-mesh, bands at 4 k-points) on 4 vCPUs, summing to 57 s.", "Our DFT code, HSE06 single point with band energies (8 atoms, 32 k-points, bands at 1 k-point): 31 s on 16 vCPUs (AMD EPYC).", "Our DFT code, r²SCAN DFPT Γ-point phonons, permittivity and Born charges with their ground state (8 atoms, 54 k-points, further k-points of its own for the field's response): 28 s on 16 vCPUs (AMD EPYC).", "pydefect, finite-size charge corrections, 18 runs: 2 to 4 s each on 4 vCPUs (AMD EPYC), summing to 52 s.", "Its runs, timed or not, include those on the perfect crystal, and the semilocal search for the defect's structures."]}}